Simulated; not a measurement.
{"formula": "K4Cr3Cl10", "space_group": "I4/mmm", "property": "Bader charges", "method": {"name": "r²SCAN+U+rVV10 (U = 1 eV on Cr), with Bader's analysis of the density", "program": "our DFT code", "known_error": "In our tests on over 100 crystals, our DFT code's and VASP's mean charges of an element differed by 0.01 e in the median, and by about 0.3 e at most, in perchlorates, where our DFT code's match a calculation with all the electrons."}, "notes": ["Sites are numbered by element in the order of the structure's list, and are given only where an element's atoms differ by 0.05 e or more.", "A Bader charge is not an oxidation state: in a salt it's usually smaller, and in an alloy it also counts how the atoms share the space.", "Our own script averages the atoms' charges, and gives any maximum of the density on a bond between two like atoms of a non-metal or metalloid to those atoms.", "Electrons between the atoms, as in an electride, count as an atom's unless the density has a maximum there.", "The remaining notes are on the crystal's structure and ground state.", "r²SCAN+U+rVV10 can choose the wrong magnetic order, or give one to a crystal that really has none."], "caution": "The crystal's structure or ground state is in some doubt; see the notes after the results.", "values": {"mean_charges_e": {"K": 0.88, "Cr": 1.38, "Cl": -0.77}, "charges_of_unlike_sites_e": {"Cr1": 1.33, "Cr2": 1.4}, "mean_basin_volumes_Å3": {"K": 21.8, "Cr": 10.7, "Cl": 30.0}}, "structure": {"cell": {"a": 4.923, "c": 34.893}, "sites": [["K", "4e", 0, 0, 0.2997], ["K", "4e", 0, 0, 0.431], ["Cr", "2a", 0, 0, 0], ["Cr", "4e", 0, 0, 0.142], ["Cl", "4c", 0, 0.5, 0], ["Cl", "4e", 0, 0, 0.0725], ["Cl", "4e", 0, 0, 0.2117], ["Cl", "8g", 0, 0.5, 0.1402]], "relaxed_in": "r²SCAN+U+rVV10 (U = 1 eV on Cr)", "starting_structure": "a calculated one from the Alexandria database"}, "ground_state": {"method": "r²SCAN+U+rVV10", "program": "our DFT code", "energy_above_hull_meV_per_atom": 25, "magnetic_order": "ferromagnetic", "kind_of_order_is_decided_in_this_method": false}, "notes_on_the_results": {"notes": ["The remaining notes are on the crystal's structure and ground state.", "The magnetic order is undecided, since the lowest states are too close to rank with confidence.", "The Cr ions lie on a symmetry axis and, by a rough count from the net moment, may have their d level partly filled, and no run started from a Jahn–Teller distortion that alternates from ion to ion. So r²SCAN+U+rVV10 could have missed a gap that needs such a distortion, or an order of the orbitals or charges.", "The crystal comes out as a metal with its U, which suits insulators: a U favours moments, and an order of charges or orbitals that would open a gap can be missed."]}, "run_times": {"this_property": ["Our DFT code, r²SCAN+U+rVV10 single point with Bader charges (17 atoms, 200 k-points, spin-polarised): 63 s on 16 vCPUs (Intel Xeon)."]}}